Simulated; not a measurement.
{"formula": "VFe4Ni3", "space_group": "Immm", "property": "magnetic ground state among collinear orders", "method": {"name": "r²SCAN", "program": "dft", "known_error": "On metals of V to Ni other than oxides and halides in our tests, it told rightly whether a magnet has a net moment or is an antiferromagnet in 82 of 96, made strong magnets' net moments 14% too large on average, and gave moments to 13 of 22 that have no magnetic order. Its competing phases and elements may have used any of our builds. Put on one zero, their energies agreed within 0.13 meV per atom in nine of ten, but about one magnetic run in fifty ended in another state."}, "notes": ["The moments are spins alone, and a site's is that within a sphere whose radius is about 0.4 of its atom's shortest bond.", "A label such as Fe1 counts that element's sites, in the structure's order.", "Moments that are too large can reverse the polarisation's sign, as they do in iron.", "r²SCAN puts the magnetic metals Cr, Fe and Co too low in energy beside many of their compounds, so one that has been made can seem unstable, most of all where that element is among its competing phases.", "In our tests r²SCAN made most magnetic metals' net moments too large, a few by over half. A weak moment can be several times too large, and even a large one may not be real."], "caution": "Some of these results are doubtful; see the notes after them.", "structure": {"cell": {"a": 3.401, "b": 3.622, "c": 15.013}, "sites": [["V", "2a", 0, 0, 0], ["Fe", "4i", 0, 0, 0.2505], ["Fe", "4j", 0.5, 0, 0.1214], ["Ni", "2c", 0.5, 0.5, 0], ["Ni", "4j", 0.5, 0, 0.3781]], "relaxed_in": "r²SCAN", "starting_structure": "a calculated one from the Alexandria database"}, "values": {"magnetic_order": "ferrimagnetic", "kind_of_order_is_decided_in_this_method": true, "net_moment_μB_per_formula_unit": 10.9, "magnetisation_T": 1.37, "site_moments_μB": {"V": -1.45, "Fe1": 2.95, "Fe2": 2.85, "Ni1": 0.34, "Ni2": 0.62}, "spin_polarisation_at_fermi_level_percent": -30, "list_of_orders": [{"order": "the ground state's order (spins opposed in none of the Fe1–Fe1 pairs at 2.48 Å, all of the Fe2–V pairs at 2.49 Å, none of the Fe1–Fe2 pairs at 2.58 Å and none at 2.64 Å)", "energy_meV_per_magnetic_atom": 0}, {"order": "spins opposed in half of the Fe1–Fe1 pairs at 2.48 Å, all of the Fe2–V pairs at 2.49 Å, none of the Fe1–Fe2 pairs at 2.58 Å and half at 2.64 Å (0.8 μB on V)", "energy_meV_per_magnetic_atom": 113}, {"order": "spins opposed in none of the Fe1–Fe1 pairs at 2.48 Å, half of the Fe2–V pairs at 2.49 Å, half of the Fe1–Fe2 pairs at 2.58 Å and half at 2.64 Å (0.2 μB on V)", "energy_meV_per_magnetic_atom": 130}, {"order": "spins opposed in all of the Fe1–Fe1 pairs at 2.48 Å, all of the Fe2–V pairs at 2.49 Å, none of the Fe1–Fe2 pairs at 2.58 Å and all at 2.64 Å (1.2 μB on V)", "energy_meV_per_magnetic_atom": 140}]}, "ground_state": {"method": "r²SCAN", "program": "dft", "energy_above_hull_meV_per_atom": 46}, "notes_on_the_results": {"notes": ["By their coarse meshes of k-points, the list's energies can be several meV off.", "The polarisation is averaged over about 0.1 eV, and is negative since it favours the minority spin.", "Spins are opposed in all of the Fe2–V pairs at 2.49 Å and in none of the Fe1–Ni2 pairs at 2.56 Å.", "This is the lowest state found from 26 collinear starts. The list's distances and energies, per magnetic atom, are from rougher runs with fewer k-points, on the structure relaxed from parallel spins. Some spins of a parallel start turned over by themselves, so there is no relaxed parallel state to compare with. The list leaves out further states, from +143 up. The atoms that count as magnetic here are all of the V, all of the Fe and 2/3 of the Ni."]}}